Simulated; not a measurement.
{"formula": "Ta4RhC2", "space_group": "Cmcm", "property": "plasma frequency and Fermi velocity", "method": {"name": "r²SCAN", "program": "The DFT code and BoltzTraP2 26.3.1", "known_error": "In our tests on 28 metals, its plasma frequencies missed the measured ones by 13% in the median and were mostly too high, most of all in the magnets Fe and FeSn, at 1.7 and 2.6 times the measured."}, "notes": ["BoltzTraP2 interpolated the bands from 218 irreducible k-points. The sums over the Fermi surface are at 300 K, without spin–orbit coupling. The plasma frequency is Drude's, unscreened. All electrons are taken to have one mean free path λ, which isn't calculated. Correlations that make electrons heavier are left out."], "structure": {"cell": {"a": 3.176, "b": 10.736, "c": 11.317}, "sites": [["Ta", "4a", 0, 0, 0], ["Ta", "4c", 0, 0.4176, 0.25], ["Ta", "8f", 0, 0.2646, 0.6068], ["Rh", "4c", 0, 0.1073, 0.25], ["C", "8f", 0, 0.3658, 0.0611]], "relaxed_in": "r²SCAN", "starting_structure": "a calculated one from the Alexandria database"}, "values": {"plasma_frequency_eV": 3.43, "rms_fermi_velocity_1e5_m_per_s": 3.71, "resistivity_times_mean_free_path_1e-16_ohm_m2": 16.7, "lowest_plasma_frequency_eV": 2.71, "highest_plasma_frequency_eV": 4.39, "resistivity_times_mean_free_path_along_best_axis_1e-16_ohm_m2": 10.7, "resistivity_times_mean_free_path_along_worst_axis_1e-16_ohm_m2": 25.9}, "ground_state": {"method": "r²SCAN", "program": "dft", "energy_above_hull_meV_per_atom": 74, "magnetic_order": "none"}, "notes_on_the_results": {"notes": ["The plasma frequency is 4.39 eV along a, 2.95 along b and 2.71 along c, with a root mean square of 3.43. On their own k-mesh, these sums have 0.45 states per eV and atom at the Fermi level.", "The resistivity times λ is 10.7 × 10⁻¹⁶ Ω m² along a, 20.8 along b and 25.9 along c, with a harmonic mean of 16.7."]}, "run_times": {"this_property": ["r²SCAN single point with band energies, 3 runs (14 atoms, 240 k-points): from 10 s (bands at 96 k-points) to 22 s (bands at 320 k-points) on 16 vCPUs (AMD EPYC), summing to 46 s.", "BoltzTraP2, band interpolation and Boltzmann transport, 2 runs (14 atoms): 4 s (7 bands, 96 irreducible k-points) and 4 s (8 bands, 218 irreducible k-points) on 4 vCPUs (AMD EPYC).", "Together these used 13 vCPU-minutes."]}}